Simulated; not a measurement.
{"formula": "Sc2O2(SeO3)", "space_group": "P2_1/c", "property": "orbital make-up of the electronic states", "method": {"name": "r²SCAN, with Löwdin's projections of the states", "program": "our DFT code", "known_error": "In our tests on 61 crystals, our DFT code and VASP agreed within 0.05 eV on a centre and 1 point on a share nine times in ten, but another choice of orbitals often changes a share by 10 to 60% of itself, and typically moves a centre by 0.1 eV, or by 0.3 for an early metal's d and 0.7 for a metal's p."}, "notes": ["Our DFT code projects the states on free atoms' orbitals, made orthogonal by Löwdin's method, and our own script averages over energy, so counts and shares are approximate.", "A shell's centre is the mean energy of the middle 80% of its filled states, over all its element's atoms, and its marks are the means around their 10% and 90% points. Its count includes its share of the bonds, so a formally empty shell has one too.", "What a shell has below the lowest energy that is counted, as in the 2s bands of N, O and F, is left out, so its count can be short.", "Energies are from the valence-band top, and states are counted down to −12 eV. A shell may have gaps between its marks, so its centre is a mean and needn't be a level. Weight in a distant band can pull a mark far out, and the centre too.", "The shares of the highest filled and the lowest empty state are means over any states that are degenerate with them. Those within 0.3 eV can differ, since a flatter band nearby can outweigh that state.", "The rest of the states lies in shells that aren't named, such as most elements' outer s, or in no orbital, as between the atoms. Most metals' empty p shells aren't projected on, so their neighbours' counts and shares take in part of that weight.", "The d shell of Sc is wide enough to take in part of the neighbours' states, so its weight in the filled states can be too high.", "These states are calculated without spin–orbit coupling, which would split Se 4p.", "The remaining notes are on the crystal's structure and ground state.", "The gap in r²SCAN is typically 20 to 30% too narrow, by our tests."], "structure": {"cell": {"a": 7.9, "b": 5.277, "c": 11.22, "beta": 113.14}, "sites": [["Sc", "4e", 0.0191, 0.0453, 0.1503], ["Sc", "4e", 0.1984, 0.0199, 0.4989], ["Se", "4e", 0.4047, 0.109, 0.8346], ["O", "4e", 0.0365, 0.7498, 0.5323], ["O", "4e", 0.1118, 0.6386, 0.8209], ["O", "4e", 0.2584, 0.1394, 0.9145], ["O", "4e", 0.2672, 0.2341, 0.6867], ["O", "4e", 0.4531, 0.6473, 0.1008]], "relaxed_in": "r²SCAN", "starting_structure": "a calculated one from the Materials Cloud three-dimensional crystals database, as copied in the data set Massive Atomic Diversity"}, "values": {"filled_shells": {"Sc 3d": {"electrons_per_atom": 1.2, "centre_eV": -2.12, "lower_mark_eV": -4.5, "upper_mark_eV": -0.7}, "Se 4p": {"electrons_per_atom": 2.1, "centre_eV": -4.75, "lower_mark_eV": -5.9, "upper_mark_eV": -1.1}, "O 2p": {"electrons_per_atom": 4.9, "centre_eV": -2.02, "lower_mark_eV": -5.3, "upper_mark_eV": -0.4}}, "shares_within_0.3_eV_of_the_valence_band_top_percent": {"O 2p": 88, "Sc 3d": 4, "Se 4p": 3, "the rest": 5}, "shares_within_0.3_eV_of_the_conduction_band_bottom_percent": {"Sc 3d": 47, "Se 4p": 31, "O 2p": 11, "the rest": 11}, "shares_of_the_highest_filled_state_percent": {"O 2p": 90, "Sc 3d": 3, "Se 4p": 2, "the rest": 4}, "shares_of_the_lowest_empty_state_percent": {"Se 4p": 38, "Sc 3d": 35, "O 2p": 12, "the rest": 15}}, "ground_state": {"method": "r²SCAN", "program": "our DFT code", "energy_above_hull_meV_per_atom": 0, "magnetic_order": "none"}, "run_times": {"this_property": ["Our DFT code, r²SCAN single point with density of states (32 atoms, 60 k-points, 528-point k-mesh for the density of states): 65 s on 16 vCPUs (AMD EPYC)."]}}